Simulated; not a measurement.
{"formula": "C8H11Cl2CuN2", "space_group": "P-1", "property": "band gap", "method": {"name": "HSE06, without phonons or spin–orbit coupling, but for the values that name the coupling", "program": "dft", "known_error": ""}, "notes": ["Coordinates of k are in the reciprocal axes of the conventional cell.", "The remaining notes are on the crystal's structure and ground state.", "r²SCAN binds monovalent Cu in halides too weakly against divalent Cu and the metal, by 0.3 to 0.5 eV for each Cu atom in our tests against measurement. So it makes the real CuCl, CuBr and CuI unstable, and halides with less Cu too stable."], "structure": {"cell": {"a": 6.634, "b": 8.425, "c": 9.322, "alpha": 78.57, "beta": 75, "gamma": 72.96}, "sites": [["N", "2i", 0.021, 0.205, 0.2477], ["N", "2i", 0.237, 0.0376, 0.0629], ["H", "2i", 0.0153, 0.8216, 0.2044], ["H", "2i", 0.0054, 0.4592, 0.1892], ["H", "2i", 0.1156, 0.5531, 0.3792], ["H", "2i", 0.1743, 0.6496, 0.5908], ["H", "2i", 0.2049, 0.3324, 0.0674], ["H", "2i", 0.2702, 0.1381, 0.5674], ["H", "2i", 0.2869, 0.1327, 0.9907], ["H", "2i", 0.2705, 0.9267, 0.0226], ["H", "2i", 0.3397, 0.4174, 0.4662], ["H", "2i", 0.3697, 0.8644, 0.4564], ["H", "2i", 0.4063, 0.2106, 0.2907], ["Cu", "2i", 0.4762, 0.4915, 0.1888], ["C", "2i", 0.0289, 0.065, 0.7443], ["C", "2i", 0.0798, 0.0605, 0.1852], ["C", "2i", 0.1305, 0.3416, 0.185], ["C", "2i", 0.1394, 0.7704, 0.628], ["C", "2i", 0.1887, 0.0402, 0.6182], ["C", "2i", 0.2465, 0.8894, 0.557], ["C", "2i", 0.2561, 0.4465, 0.3744], ["C", "2i", 0.2899, 0.3314, 0.2777], ["Cl", "2i", 0.2771, 0.6668, 0.9858], ["Cl", "2i", 0.3755, 0.3188, 0.7681]], "relaxed_in": "r²SCAN+rVV10", "starting_structure": "a measured one from the Crystallography Open Database"}, "values": {"band_gap_eV": 3.45, "gap_type": "indirect", "valence_top_at": "zone-boundary point k = (0.5, 0, 0)", "conduction_bottom_at": "zone-boundary point k = (0.5, 0.5, 0)", "least_direct_gap_eV": 3.49, "least_direct_gap_at": "zone-boundary point k = (0.5, 0, 0)", "band_gap_with_spin_orbit_eV": 3.44}, "ground_state": {"method": "r²SCAN+rVV10", "program": "dft", "energy_above_hull_meV_per_atom": 203, "band_gap_eV": 2.19, "magnetic_order": "none"}, "notes_on_the_results": {"notes": ["The gap with spin–orbit coupling is HSE06's, less the 0.01 eV that the coupling takes from the gap in r²SCAN on this structure.", "The remaining notes are on the crystal's structure and ground state.", "Its volume ends 5% smaller than in the measured structure from which it began. The calculation leaves out thermal and zero-point expansion."]}, "run_times": {"this_property": ["HSE06 single point with band energies (48 atoms, 24 k-points, bands at 4 k-points): 29 s on 32 vCPUs (AMD EPYC).", "r²SCAN single point, 2 runs (48 atoms): 8 s (24 k-points) and 16 s (96 k-points) on 16 vCPUs (AMD EPYC).", "r²SCAN single point with band energies, 3 runs (48 atoms, 24 k-points): from 8 s (bands at 15 k-points) to 23 s (bands at 118 k-points) on 16 vCPUs (AMD EPYC), summing to 40 s.", "r²SCAN+SOC single point with band energies (48 atoms, 24 k-points, with a search for the band edges over many further k-points): 28 s on 16 vCPUs (AMD EPYC).", "Together these used 40 vCPU-minutes.", "Of these, the runs added for a study of the band edges with spin–orbit coupling (methods run: r²SCAN, r²SCAN+SOC) used 25 vCPU-minutes.", "A calculation may also rest on runs that weren't added for it."]}}